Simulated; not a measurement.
{"formula": "Ti2NbBi", "space_group": "P4/mmm", "property": "orbital make-up of the electronic states", "method": {"name": "r²SCAN, with Löwdin's projections of the states", "program": "our DFT code", "known_error": "In our tests on 61 crystals, our DFT code and VASP agreed within 0.05 eV on a centre and 1 point on a share nine times in ten, but another choice of orbitals often changes a share by 10 to 60% of itself, and typically moves a centre by 0.1 eV, or by 0.3 for an early metal's d and 0.7 for a metal's p."}, "notes": ["Our DFT code projects the states on free atoms' orbitals, made orthogonal by Löwdin's method, and our own script averages over energy, so counts and shares are approximate.", "A shell's centre is the mean energy of the middle 80% of its filled states, over all its element's atoms, and its marks are the means around their 10% and 90% points. Its count includes its share of the bonds, so a formally empty shell has one too.", "Energies are from the Fermi level, and states are counted down to −17 eV. A shell may have gaps between its marks, so its centre is a mean and needn't be a level. Weight in a distant band can pull a mark far out, and the centre too.", "Densities of states are of both spins, and are converged to about 5%, except beside narrow peaks and in dips. Those at the Fermi level are averaged over about 0.1 eV, so beside a steep edge they take in its tail.", "The rest of the states lies in shells that aren't named, such as most elements' outer s, or in no orbital, as between the atoms. Most metals' empty p shells aren't projected on, so their neighbours' counts and shares take in part of that weight.", "These states are calculated without spin–orbit coupling, which would split Bi 6p."], "values": {"filled_shells": {"Ti 3d": {"electrons_per_atom": 2.9, "centre_eV": -1.41, "lower_mark_eV": -3.7, "upper_mark_eV": -0.3}, "Nb 4d": {"electrons_per_atom": 4.5, "centre_eV": -1.54, "lower_mark_eV": -3.3, "upper_mark_eV": -0.6}, "Bi 6s": {"electrons_per_atom": 1.6, "centre_eV": -11.95, "lower_mark_eV": -13.0, "upper_mark_eV": -8.3}, "Bi 6p": {"electrons_per_atom": 3.6, "centre_eV": -3.77, "lower_mark_eV": -5.7, "upper_mark_eV": -1.2}}, "states_at_the_fermi_level_per_eV_per_atom": 0.74, "mean_states_per_eV_per_atom_in_ranges_from_the_fermi_level": {"−1.5 to 0 eV": 1.17, "−0.3 to 0 eV": 0.7, "0 to 0.3 eV": 0.83, "0 to 1.5 eV": 0.98}, "shares_at_the_fermi_level_percent": {"Ti 3d": 68, "Nb 4d": 18, "Bi 6p": 5, "Bi 6s": 1, "the rest": 8}, "states_at_the_fermi_level_per_eV_per_atom_of_its_element": {"Ti 3d": 1.0, "Nb 4d": 0.55, "Bi 6s": 0.028, "Bi 6p": 0.14}}, "structure": {"cell": {"a": 3.524, "c": 6.101}, "sites": [["Ti", "2g", 0, 0, 0.2335], ["Nb", "1c", 0.5, 0.5, 0], ["Bi", "1d", 0.5, 0.5, 0.5]], "relaxed_in": "r²SCAN", "starting_structure": "a calculated one from the Open Quantum Materials Database"}, "ground_state": {"method": "r²SCAN", "program": "our DFT code", "energy_above_hull_meV_per_atom": 19, "magnetic_order": "none"}, "notes_on_the_results": {"notes": ["Within 1.5 eV of the Fermi level the density of states, per eV and atom and averaged over about 0.1 eV, is highest (1.79) at −0.95 eV. It stays above half of that from −1.43 to −0.53 eV. Within 1.5 eV of the Fermi level it is lowest (0.54) at +0.40 eV."]}, "run_times": {"this_property": ["Our DFT code, r²SCAN single point with density of states (4 atoms, 600 k-points, 3,971-point k-mesh for the density of states): 19 s on 4 vCPUs (AMD EPYC)."]}}